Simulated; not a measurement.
{"formula": "SrLaSn", "space_group": "P6_3/mmc", "property": "Bader charges", "method": {"name": "r²SCAN, with Bader's analysis of the density", "program": "our DFT code", "known_error": "In our tests on over 100 crystals, our DFT code's and VASP's mean charges of an element differed by 0.01 e in the median, and by about 0.3 e at most, in perchlorates, where our DFT code's match a calculation with all the electrons."}, "notes": ["A Bader charge is not an oxidation state: in a salt it's usually smaller, and in an alloy it also counts how the atoms share the space.", "Our own script averages the atoms' charges, and gives any maximum of the density on a bond between two like atoms of a non-metal or metalloid to those atoms.", "Electrons between the atoms, as in an electride, count as an atom's unless the density has a maximum there.", "The values leave out spin–orbit coupling."], "structure": {"cell": {"a": 5.691, "c": 7.208}, "sites": [["Sr", "2a", 0, 0, 0], ["La", "2c", "1/3", "2/3", 0.25], ["Sn", "2d", "1/3", "2/3", 0.75]], "relaxed_in": "r²SCAN", "starting_structure": "a calculated one from the Open Quantum Materials Database"}, "values": {"mean_charges_e": {"Sr": 1.12, "La": 1.06, "Sn": -2.17}, "mean_basin_volumes_Å3": {"Sr": 22.8, "La": 29.1, "Sn": 49.2}}, "ground_state": {"method": "r²SCAN", "program": "our DFT code", "energy_above_hull_meV_per_atom": 94, "magnetic_order": "none"}, "run_times": {"this_property": ["Our DFT code, r²SCAN single point with Bader charges (6 atoms, 567 k-points): 18 s on 4 vCPUs (AMD EPYC)."]}}